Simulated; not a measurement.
{"formula": "Sr2CoWO6", "space_group": "P-1", "property": "effective masses", "method": {"name": "r²SCAN+U without spin–orbit coupling or phonons, as the bare bands' conductivity masses, averaged over each edge's carriers at 300 K", "program": "The DFT code and BoltzTraP2 26.3.1"}, "notes": ["A carrier's mass is the harmonic mean over directions.", "The distance to the next band is the least at one k-point, among the states within 0.1 eV of the edge.", "Spin–orbit coupling on its heavy atoms can change the masses markedly.", "The moments are held in their order, which a real crystal may have lost at 300 K. Another order, even of nearly the same energy, can halve or double a heavy mass.", "These masses can depend strongly on the U, and with the same U two codes differed by a quarter in one of our tests. Real carriers in such a crystal may hop as small polarons, which are left out.", "The remaining notes are on the crystal's structure and ground state.", "The crystal's structure is within 0.1 Å of space group C2/m.", "In our tests on oxides, the gap in r²SCAN with a U missed measured ones by 0.5 eV on average, and was about as often too wide as too narrow.", "r²SCAN+U can choose the wrong magnetic order, or give one to a crystal that really has none.", "With a U, an order of the d orbitals can distort a crystal far more than it really does."], "caution": "Some of these results are doubtful; see the notes after them.", "values": {"electron_mass_mₑ": 2.2, "electron_masses_by_direction_mₑ": {"at 7° from a": 1.5, "at 31° from the normal to the ac plane": 2.2, "at 8° from the normal to the ab plane": 4.3}, "electron_density_of_states_mass_mₑ": 2.1, "effective_density_of_conduction_states_at_300_K_per_cm3": 7.4e+19, "distance_to_the_next_conduction_band_of_its_spin_eV": 0.46, "hole_mass_mₑ": 5.6, "hole_masses_by_direction_mₑ": {"at 5° from a": 2.6, "at 32° from b": 9.5, "at 20° from the normal to the ab plane": 18}, "hole_density_of_states_mass_mₑ": 8.3, "effective_density_of_valence_states_at_300_K_per_cm3": 5.9e+20, "distance_to_the_next_valence_band_of_its_spin_eV": 0.01}, "structure": {"cell": {"a": 5.596, "b": 5.601, "c": 5.608, "alpha": 119.5, "beta": 90.39, "gamma": 119.94}, "sites": [["Sr", "2i", 0.2516, 0.4984, 0.7462], ["Co", "1a", 0, 0, 0], ["W", "1f", 0.5, 0, 0.5], ["O", "2i", 0.2246, 0.9923, 0.7034], ["O", "2i", 0.2664, 0.9486, 0.2037], ["O", "2i", 0.2894, 0.5213, 0.288]], "relaxed_in": "r²SCAN+U (U = 2.3 eV on Co and 3 eV on W)", "starting_structure": "a calculated one from the Materials Project"}, "ground_state": {"method": "r²SCAN+U", "program": "dft", "energy_above_hull_meV_per_atom": 0, "magnetic_order": "antiferromagnetic"}, "notes_on_the_results": {"notes": ["The magnetic cell is twice as large as the crystal's primitive cell. That folds the bands, so the next band can be the same one, brought from another wavevector.", "The remaining notes are on the crystal's structure and ground state.", "The crystal's relaxation began in space group I4/m with 10 atoms in the primitive cell, and didn't keep that symmetry."], "on_the_method": {"known_error": "We have no test on magnets or on bands as narrow as its holes', whose masses depend strongly on the functional and the U, and whose real carriers often hop as small polarons."}}, "run_times": {"this_property": ["r²SCAN+U single point with band energies, 5 runs (20 atoms, 196 k-points, spin-polarised): from 61 s (bands at 303 k-points) to 2.1 min (bands at 320 k-points) on 16 vCPUs (AMD EPYC), summing to 7.2 min.", "BoltzTraP2, band interpolation and Boltzmann transport (20 atoms, 8 bands, 484 irreducible k-points): 10 s on 4 vCPUs (Intel Xeon).", "Together these used 1.9 vCPU-hours."]}}